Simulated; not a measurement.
{"material": "amorphous SiO₂/largely crystalline HfO₂ with an oxide layer of 75% Eu and 25% Pr", "family": "dipole layers between amorphous silica and largely crystalline hafnia", "design": {"dopant": "Eu", "codopant": "Pr", "share": 25}, "added_cations_1e14_per_cm2": {"Eu": 5.44, "Pr": 1.81}, "method": "Learned potentials made this structure. NEP89 quenched the two films, and PET-MAD relaxed them, and then, with every mass set to 25 u, melted the middle of the stack at 5000 K, held it at 3200 K for 4.5 ps, cooled it to 1400 K in 9 ps and then to 100 K, and relaxed it. r²SCAN in VASP at 420 eV (PAW, Γ point, dipole correction) then relaxed it for up to 12 steps, towards 0.12 eV/Å. Atoms tagged 0 stayed where the potentials put them, and those tagged 2 moved as one body. A threshold shift is the vacuum step of a blank, which is the same stack with a layer of HfO₂, less this stack's. The learned potential is poor for open 4f shells, so it melted Y in place of Eu, and only the DFT relaxation tells the two apart. There Eu is trivalent, with its 4f electrons held in the core, so their levels are left out of the gap. The learned potential is poor for open 4f shells, so it melted La in place of Pr, and only the DFT relaxation tells the two apart. There Pr is trivalent, with its 4f electrons held in the core, so their levels are left out of the gap. Our DFT code has no PAW file of Eu, Gd or Yb with 4f in the core, so VASP calculated these cells. The undoped ones are our DFT code's.", "check_against_measurements": "This method missed its check: for six elements, differences between mean shifts were 0.32 V off, where 0.25 was allowed and predicting no change gives 0.44. That supports a large change's direction, and not its size. The other quantities are unchecked. No measured shift was compared for Eu. No measured shift was compared for Pr.", "limits": "There is no silicon channel, gate metal or fixed charge, and the layer was put at the interface by hand. The potentials have no explicit long-range electrostatics. PET-MAD's energies favour large dipoles more than r²SCAN's do, so it probably exaggerates differences between layers. The slab's free faces can set its gap. The melt's height is fixed by an assumed volume for each oxide, which the added thickness mostly repeats.", "note": "This is one small glass. Its step scatters from glass to glass by 0.6 to 1.2 V, depending on the layer, so only the mean of many is a prediction. A state's shares are of its weight inside VASP's PAW spheres, and another division would give other shares.", "caution": "Some of these results are doubtful; see the notes after them.", "zero_of_the_shifts": "The blank only adds HfO₂ to HfO₂, which should shift nothing, yet its vacuum step lies 0.26 ± 0.05 V from that of the stack with no layer, for an unknown cause. So the zero of these shifts is unsure by about that much, and those from the blank were mostly more negative than the measured ones.", "threshold_shift_of_all_cells_V": {"mean": -0.383, "standard_error": 0.066, "cells": 128, "mean_from_the_stack_with_no_layer": -0.118}, "r2SCAN": {"vacuum_step_hafnia_less_silica_eV": -0.924, "slab_gap_eV": 4.447, "highest_filled_state_shares": {"O": 0.94, "Si": 0.0, "Hf": 0.06, "Eu": 0.0, "Pr": 0.0}, "lowest_empty_state_shares": {"O": 0.14, "Si": 0.0, "Hf": 0.85, "Eu": 0.01, "Pr": 0.0}, "threshold_shift_V": -0.371, "largest_force_left_eV_per_angstrom": 0.248, "dopants": {"Eu": {"effective_coordination_number": 5.41, "oxygen_bond_angstrom": 2.329, "share_of_its_oxygens_on_Si": 0.33, "share_of_its_oxygens_on_Hf": 0.67}, "Pr": {"effective_coordination_number": 4.41, "oxygen_bond_angstrom": 2.361, "share_of_its_oxygens_on_Si": 0.55, "share_of_its_oxygens_on_Hf": 0.36}}, "Si_O_Si_bridges": 43, "oxygens_on_one_Si": 10, "O_O_bonds": 0}, "structure_from_the_learned_potentials": {"cell_angstrom": [10.5, 10.5, 29.0], "elements": "O O Si O O O O Si O O O Si O O O Si O Si Si O O O O O O O Si O Si Si O O O Si O O Si O Si O Si O O O O Si O O Si O Si O O O O Si O O Si O O Si Si O O Si Si O Si Si O O O O Hf O O O O O O O O O Hf Hf O Hf Hf O O Hf O Hf O O O Hf O Hf Hf O O O O O O Hf Hf O O O Hf Hf O O Hf O Hf O O Hf O O O Hf O O O O Hf Hf O Hf O O O Hf O O O O Hf Hf O O Eu O Eu Pr Eu Eu O O Eu O O O O Eu O Pr O O", "tags": "10001001100001100100101100100110101011111001100111110011100001001111001122121112221222121112211211212121222122111212121122221221111222112111212111111111111111111111", "positions_angstrom": [[6.36, 9.162, 9.747], [10.329, 9.98, 5.317], [3.38, 1.358, 6.02], [6.757, 5.049, 8.214], [0.579, 9.277, 9.911], [6.169, 8.656, 5.517], [4.841, 9.188, 7.699], [3.499, 8.716, 11.64], [6.763, 1.048, 12.364], [3.032, 5.545, 5.092], [8.821, 7.913, 5.393], [7.364, 7.682, 6.06], [7.902, 3.769, 6.245], [8.155, 7.404, 10.108], [3.024, 2.423, 10.225], [0.332, 0.782, 6.135], [10.494, 8.426, 7.425], [4.082, 2.124, 9.028], [10.331, 9.633, 8.514], [9.469, 2.91, 8.241], [6.741, 3.118, 10.391], [4.723, 3.605, 8.841], [5.585, 5.432, 10.606], [5.044, 0.872, 9.452], [10.488, 4.592, 6.537], [1.016, 7.548, 5.126], [10.074, 3.695, 9.583], [3.54, 8.05, 5.754], [9.413, 3.357, 6.68], [4.66, 5.751, 11.92], [10.34, 9.61, 12.52], [0.295, 0.471, 7.739], [2.22, 2.536, 12.675], [10.304, 8.426, 5.795], [4.348, 7.351, 11.926], [1.853, 0.997, 5.7], [8.94, 6.322, 10.966], [5.231, 5.509, 13.392], [3.294, 3.15, 11.655], [7.413, 3.459, 12.879], [0.465, 8.635, 11.403], [9.912, 2.078, 5.813], [6.963, 6.157, 5.757], [7.105, 9.214, 13.862], [0.885, 4.538, 9.01], [3.625, 4.202, 5.858], [1.872, 6.428, 7.257], [10.305, 7.1, 11.45], [7.678, 8.535, 9.084], [3.746, 9.161, 10.098], [6.024, 4.32, 9.499], [0.998, 1.435, 14.708], [3.558, 1.579, 7.627], [3.666, 2.724, 5.168], [4.812, 2.745, 12.18], [4.964, 9.757, 9.217], [3.735, 9.886, 12.677], [4.324, 0.111, 5.553], [2.386, 6.914, 5.774], [5.187, 4.408, 6.226], [7.48, 7.823, 7.66], [8.299, 4.737, 13.366], [4.714, 9.126, 6.098], [2.556, 3.998, 7.081], [9.144, 4.956, 10.139], [6.433, 2.582, 11.921], [6.85, 0.356, 13.884], [9.87, 4.298, 13.346], [6.7, 4.818, 6.603], [1.29, 4.928, 7.493], [10.326, 2.688, 10.788], [8.758, 9.729, 8.917], [6.45, 5.732, 23.844], [1.2, 8.486, 22.083], [1.212, 2.694, 16.3], [1.192, 5.758, 21.892], [9.932, 9.778, 16.337], [0.723, 1.397, 17.79], [6.209, 1.707, 19.774], [4.704, 8.488, 22.071], [4.703, 0.513, 21.886], [6.451, 0.482, 23.839], [7.954, 4.886, 18.038], [2.948, 5.733, 23.838], [9.953, 9.606, 22.381], [8.199, 1.769, 23.476], [1.702, 4.48, 15.254], [8.199, 7.018, 23.473], [1.479, 0.208, 19.189], [5.084, 9.741, 17.999], [3.402, 10.026, 15.92], [4.7, 1.771, 23.47], [4.699, 3.236, 22.081], [4.747, 0.261, 19.804], [6.501, 4.516, 20.256], [9.95, 8.171, 23.908], [3.376, 2.392, 15.962], [8.049, 0.552, 19.778], [6.448, 8.173, 23.895], [4.639, 5.572, 19.672], [4.7, 7.023, 23.465], [1.607, 4.216, 17.872], [6.448, 2.923, 23.905], [8.509, 2.163, 18.751], [1.196, 3.234, 22.08], [9.947, 5.729, 23.844], [8.206, 8.483, 22.083], [9.867, 8.601, 17.96], [9.945, 4.353, 22.373], [9.947, 2.921, 23.901], [8.496, 7.753, 19.268], [9.948, 4.891, 20.162], [8.136, 5.876, 19.774], [2.947, 4.354, 22.373], [1.527, 9.079, 18.068], [2.954, 8.172, 23.895], [3.336, 8.331, 17.011], [9.954, 0.48, 23.852], [4.628, 1.03, 16.743], [6.118, 6.924, 19.41], [2.948, 2.922, 23.9], [2.953, 9.605, 22.37], [8.206, 0.507, 21.895], [4.701, 5.758, 21.888], [3.174, 6.552, 18.476], [1.198, 1.769, 23.472], [2.955, 0.481, 23.837], [6.402, 1.996, 16.981], [3.008, 9.812, 20.283], [6.495, 9.667, 20.231], [6.738, 3.26, 18.502], [6.45, 4.354, 22.375], [8.197, 3.23, 22.081], [1.197, 7.02, 23.472], [10.058, 10.055, 19.788], [7.996, 10.037, 18.042], [8.198, 5.757, 21.892], [1.24, 5.443, 19.343], [2.91, 4.651, 20.291], [9.784, 3.256, 16.194], [1.196, 0.511, 21.892], [5.284, 7.551, 16.737], [6.457, 9.606, 22.37], [6.706, 8.342, 18.114], [8.095, 7.689, 16.663], [4.956, 4.342, 18.106], [9.398, 5.495, 16.359], [3.476, 1.195, 18.524], [3.149, 0.9, 14.055], [6.254, 7.143, 14.672], [3.306, 5.025, 16.674], [10.452, 2.211, 12.887], [10.224, 7.018, 14.764], [8.099, 6.009, 12.331], [9.347, 9.033, 14.459], [2.855, 7.01, 15.644], [8.303, 0.842, 14.511], [0.122, 6.664, 18.024], [7.802, 5.302, 14.799], [8.868, 1.274, 16.668], [5.497, 0.736, 14.725], [1.394, 6.054, 13.714], [1.966, 8.161, 11.852], [3.274, 4.813, 11.725]]}, "structure_after_r2SCAN": {"cell_angstrom": [10.5, 10.5, 29.0], "elements": "O O Si O O O O Si O O O Si O O O Si O Si Si O O O O O O O Si O Si Si O O O Si O O Si O Si O Si O O O O Si O O Si O Si O O O O Si O O Si O O Si Si O O Si Si O Si Si O O O O Hf O O O O O O O O O Hf Hf O Hf Hf O O Hf O Hf O O O Hf O Hf Hf O O O O O O Hf Hf O O O Hf Hf O O Hf O Hf O O Hf O O O Hf O O O O Hf Hf O Hf O O O Hf O O O O Hf Hf O O Eu O Eu Pr Eu Eu O O Eu O O O O Eu O Pr O O", "tags": "10001001100001100100101100100110101011111001100111110011100001001111001122121112221222121112211211212121222122111212121122221221111222112111212111111111111111111111", "positions_angstrom": [[6.38, 9.146, 9.75], [10.329, 9.98, 5.317], [3.38, 1.358, 6.02], [6.757, 5.049, 8.214], [0.701, 9.252, 9.816], [6.169, 8.656, 5.517], [4.841, 9.188, 7.699], [3.628, 8.589, 11.568], [6.994, 1.017, 12.091], [3.032, 5.545, 5.092], [8.821, 7.913, 5.393], [7.364, 7.682, 6.06], [7.902, 3.769, 6.245], [8.162, 7.359, 10.079], [3.02, 2.354, 10.166], [0.332, 0.782, 6.135], [10.494, 8.426, 7.425], [4.111, 2.106, 9.006], [10.331, 9.633, 8.514], [9.469, 2.91, 8.241], [6.854, 3.04, 10.228], [4.723, 3.605, 8.841], [5.736, 5.298, 10.68], [5.082, 0.862, 9.424], [10.488, 4.592, 6.537], [1.016, 7.548, 5.126], [10.106, 3.664, 9.575], [3.54, 8.05, 5.754], [9.413, 3.357, 6.68], [4.752, 5.621, 11.934], [10.566, 9.685, 12.373], [0.295, 0.471, 7.739], [2.309, 2.458, 12.607], [10.304, 8.426, 5.795], [4.436, 7.203, 11.809], [1.853, 0.997, 5.7], [9.002, 6.316, 10.924], [5.161, 5.417, 13.47], [3.367, 3.057, 11.584], [7.452, 3.47, 12.749], [0.604, 8.624, 11.302], [9.912, 2.078, 5.813], [6.963, 6.157, 5.757], [7.346, 9.188, 13.529], [0.903, 4.532, 9.007], [3.625, 4.202, 5.858], [1.872, 6.428, 7.257], [10.373, 7.123, 11.341], [7.693, 8.516, 9.092], [3.78, 9.111, 10.046], [6.074, 4.269, 9.47], [1.221, 1.352, 14.694], [3.558, 1.579, 7.627], [3.666, 2.724, 5.168], [4.918, 2.647, 12.022], [4.997, 9.75, 9.205], [3.983, 9.7, 12.619], [4.324, 0.111, 5.553], [2.386, 6.914, 5.774], [5.187, 4.408, 6.226], [7.48, 7.823, 7.66], [8.427, 4.676, 13.272], [4.714, 9.126, 6.098], [2.556, 3.998, 7.081], [9.187, 4.929, 10.136], [6.557, 2.54, 11.762], [7.159, 0.311, 13.583], [9.982, 4.215, 13.198], [6.7, 4.818, 6.603], [1.29, 4.928, 7.493], [10.388, 2.627, 10.732], [8.78, 9.711, 8.962], [7.071, 5.784, 23.43], [1.821, 8.538, 21.669], [1.692, 2.723, 16.135], [1.812, 5.81, 21.478], [10.522, 9.617, 16.081], [1.232, 1.426, 17.627], [6.804, 1.779, 19.431], [5.324, 8.54, 21.657], [5.323, 0.565, 21.472], [7.071, 0.534, 23.425], [8.49, 4.913, 17.699], [3.568, 5.786, 23.424], [10.573, 9.658, 21.967], [8.819, 1.821, 23.062], [2.038, 4.463, 14.95], [8.82, 7.07, 23.059], [2.101, 0.332, 19.02], [5.823, 9.976, 17.604], [3.811, 10.063, 15.778], [5.321, 1.823, 23.056], [5.319, 3.289, 21.667], [5.366, 0.336, 19.42], [7.075, 4.567, 19.862], [10.57, 8.223, 23.494], [3.784, 2.438, 15.672], [8.614, 0.624, 19.416], [7.068, 8.225, 23.481], [5.212, 5.623, 19.245], [5.32, 7.075, 23.051], [2.164, 4.257, 17.535], [7.068, 2.975, 23.491], [9.051, 2.21, 18.365], [1.816, 3.286, 21.666], [10.568, 5.781, 23.43], [8.826, 8.535, 21.669], [10.559, 8.724, 17.822], [10.566, 4.405, 21.959], [10.567, 2.973, 23.487], [9.022, 7.728, 18.731], [10.527, 4.96, 19.768], [8.687, 5.906, 19.39], [3.567, 4.406, 21.959], [2.093, 9.173, 17.922], [3.574, 8.225, 23.48], [3.646, 8.278, 16.688], [10.574, 0.533, 23.438], [5.132, 1.088, 16.418], [6.667, 6.976, 18.98], [3.568, 2.974, 23.486], [3.574, 9.658, 21.956], [8.826, 0.559, 21.481], [5.322, 5.81, 21.474], [3.672, 6.582, 18.129], [1.819, 1.822, 23.058], [3.575, 0.534, 23.423], [6.897, 2.05, 16.62], [3.668, 9.836, 19.917], [7.097, 9.726, 19.854], [7.288, 3.295, 18.12], [7.07, 4.406, 21.961], [8.817, 3.282, 21.667], [1.817, 7.072, 23.058], [10.632, 10.063, 19.579], [8.644, 10.048, 17.739], [8.818, 5.809, 21.478], [1.848, 5.503, 18.985], [3.52, 4.683, 19.9], [10.272, 3.264, 15.956], [1.816, 0.563, 21.478], [5.571, 7.64, 16.463], [7.077, 9.658, 21.956], [7.224, 8.422, 17.699], [8.226, 7.826, 16.041], [5.523, 4.398, 17.704], [9.936, 5.449, 16.045], [4.011, 1.276, 18.253], [3.349, 0.809, 13.914], [6.529, 7.169, 14.433], [3.882, 5.018, 16.131], [10.493, 1.987, 12.834], [10.543, 6.91, 14.4], [8.188, 6.01, 12.304], [9.585, 8.863, 14.305], [3.113, 7.062, 15.291], [8.654, 0.814, 14.14], [0.752, 6.775, 17.713], [7.996, 5.248, 14.716], [9.439, 1.232, 16.296], [5.856, 0.742, 14.466], [1.669, 5.933, 13.338], [2.08, 8.07, 11.758], [3.365, 4.72, 11.632]]}, "notes_on_the_results": {"known_limit": "Where our DFT code holds a lanthanide's 4f shell in the core, it uses pslibrary's PAW files with an added f projector. That projector was set by agreement with VASP, so a repeat in VASP isn't wholly independent. "}, "run_times": ["melt and quench of 2 cells with the learned potential PET-MAD, 64 runs (164 atoms): 2,054 to 5,279 s each on 4 vCPUs (AMD EPYC, Intel Xeon).", "r²SCAN relaxation in VASP, 128 runs (164 atoms): 1,186 to 5,922 s each on 16 vCPUs (AMD EPYC, Intel Xeon).", "HSE06 single point in VASP, 4 runs (164 atoms): 1,214 to 2,394 s each on 16 vCPUs (AMD EPYC)."]}